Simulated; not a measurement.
{"formula": "CaAl2O4", "space_group": "Pnma", "property": "barrier to an ion's migration", "of": {"ion": "Ca", "charge": 2, "mechanism": "interstitial", "path": "the easiest"}, "method": {"name": "HSE06 in a supercell, on paths from nudged elastic bands in the learned potential PET-OMat", "program": "The DFT code, with UPET 0.3.1 and ASE 3.30 for the paths", "known_error": ""}, "notes": ["The barrier is the least energy, above the lowest form of one isolated interstitial, at which the hops that were found join into an endless path. The energy to make the interstitial, its binding to other defects, and zero-point motion are left out.", "The potential's own figures, the hops' lengths and the size corrections come from structures that the learned potential PET-OMat relaxed and DFT didn't. The potential was trained on PBE, and has no notion of charge.", "Each energy has its own size correction, for the strain between the defect and its periodic copies, which the potential finds in a cell of 168 atoms.", "HSE06 samples the supercell's whole zone with one special k-point.", "Within one search, any second potential only recalculates the energies, with no atom moved, and its figures aren't given here.", "The search follows a limited number of forms and hops, and can miss a lower path.", "Fixed settings of the search for hops, unless a run says otherwise: BFGS relaxes the defect's forms to 0.015 eV/Å or for 150 steps, whichever comes first. Each hop is first relaxed halfway along, in up to 5 of the roomiest ways past the atoms in between. Only hops that may bear on a barrier, and a few more, get a band, by one of those ways. Another way gets one only if its middle lies below that band's top, so a lower way can be missed. A band starts with 5 to 9 images between its ends, and has springs of 1 eV/Å² and the improved tangent. FIRE moves it to 0.3 eV/Å or for 25 steps, and then, with its top image climbing and looser limits for the others, to 0.04 eV/Å or for 80 steps. A band that passes a resting place is split there. A top image that hasn't settled is then moved on its own, by BFGS. A hop is given up if its ends relax to other places, if over 0.12 eV/Å is left on its top image, or if an atom jumps over 2.2 Å between images. In a larger cell BFGS relaxes each form and saddle to 0.01 eV/Å or for 110 steps, with a saddle kept from moving along its unstable mode, or along its band if none is found. It counts as lost there if its fastest atom's distance to one of its 4 nearest neighbours changes by over 0.3 Å. Any band still running 120 minutes into the search is stopped, and so is any relaxation at 180 minutes.", "Fixed settings of the denser bands in PET-OMat: up to 12 hops that still have no saddle, and may decide the easiest path or the barrier that was asked for, get such bands from two starts, and keep the lower. Those have 7 to 35 images between their ends, whatever number the run has set, and springs of 5 eV/Å². FIRE moves them whole for up to 250 steps, and only then do their top images climb, by BFGS. They are given up 220 minutes into the search, and in this potential the search's other two limits on time are 180 minutes longer than usual.", "Fixed settings of DFT's correction of a hop: it takes up to 10 quasi-Newton steps, which start from the potential's force constants and move no atom over 0.2 Å. They end once the next is predicted to change the energy by under 0.02 eV, or 0.06 after the last that is allowed, and that change is added. A saddle whose first forces reach 0.15 eV/Å (rms) is also tested by a step off it, if any step is left. HSE06 takes its own such steps after the semilocal functional's, from that one's geometry and force constants wherever it has settled the cell.", "The remaining notes are on the crystal's structure and ground state.", "The measured crystal that matches it was made under high pressure, and may be only metastable at normal pressure.", "A real form can lie above another if it is made at high pressure or temperature. DFT can also misrank two forms, as r²SCAN puts rutile above anatase, and hcp Co above bcc.", "The gap in r²SCAN is typically 20 to 30% too narrow, by our tests."], "caution": "Some of these results are doubtful; see the notes after them.", "values": {"barrier_eV": 2.77, "path_crosses_the_crystal": "along b", "hops_calculated_in_DFT": [{"between": "two like interstitial sites", "length_Å": 2.87, "direction": "along b", "saddle_above_the_lowest_form_eV": 2.77}], "neighbours_of_the_moving_ion": {"at_the_limiting_saddle": "4 O at 1.94 to 2.06 Å and 3 Al at 2.29 to 2.55 Å", "nearest_other_atom_there": "O at 2.48 Å", "nearest_O_there_had_they_not_moved": "1.69 to 1.92 Å"}, "size_correction_in_the_barrier_eV": 0.03, "by_the_learned_potential_alone": {"barrier_eV": 2.31, "energies_along_the_limiting_hop_without_size_correction_eV": [0.87, 1.19, 1.97, 2.28, 2.01, 1.21, 0.87], "limiting_hop_bows_by_Å": 0.6}}, "structure": {"cell": {"a": 8.907, "b": 2.867, "c": 10.314}, "sites": [["Ca", "4c", 0.2421, 0.25, 0.1559], ["Al", "4c", 0.0617, 0.25, 0.3891], ["Al", "4c", 0.0814, 0.25, 0.8973], ["O", "4c", 0.0774, 0.25, 0.5719], ["O", "4c", 0.2968, 0.25, 0.8466], ["O", "4c", 0.3857, 0.25, 0.5196], ["O", "4c", 0.4738, 0.25, 0.2845]], "relaxed_in": "r²SCAN", "starting_structure": "a measured one from the Crystallography Open Database"}, "ground_state": {"method": "r²SCAN", "program": "dft", "energy_above_hull_meV_per_atom": 32, "magnetic_order": "none"}, "notes_on_the_results": {"notes": ["The supercell has 84 atoms and repeats every 8.6 Å, with the crystal's lattice held. The interstitial is made by adding Ca²⁺, against a uniform background charge, so no polaron goes with it. The lattice is r²SCAN's, and HSE06's own could give another barrier. PET-MAD was tried first, but didn't reach the saddle of a hop that might decide the barrier. The potential has no notion of charge, so its own energies may be those of another charge.", "As the potential relaxes it, without DFT, the interstitial can rest in several forms. The lowest turned up only along one of the paths, and is at (0.12, 0.18, 0.42), with 4 O at 2.02 to 2.23 Å, 1 more O at 2.41 Å and 2 Al at 2.45 to 2.79 Å (2 atoms of Al have moved up to 1.9 Å). Form A, which is 0.90 eV higher, is at (0.22, 0.75, 0.49), with 5 O at 1.99 to 2.14 Å, 4 Al at 2.47 to 2.81 Å and 1 Ca at 2.31 Å.", "For comparison, r²SCAN by the DFT code puts the limiting saddle 2.73 eV above the same form of the interstitial, with the same correction for the cell's size, where HSE06 has 2.77.", "On the interstitial and the saddle as r²SCAN had relaxed them, HSE06 found forces of 0.07 and 0.07 eV/Å (rms), for which the change from relaxing, under 0.02 eV, was only estimated.", "Of 12 candidate hops, the potential has a finished band for 10. With no correction for the cell's size, it has the limiting hop's top at 2.28 eV. The lowest hops that this calculation left to the potential are one in which 2 atoms move, but not in step, by 3.76 and 1.73 Å, with its top at 3.44 eV by a path that bows 2.5 Å; one in which 2 atoms move together, by 3.76 and 3.35 Å, at 3.44 eV; one in which 2 atoms move together, by 5.53 and 1.73 Å, at 3.44 eV. Those with no finished band include one in which 2 atoms move, by 5.46 and 1.73 Å, whose roughly relaxed middle lies at 3.08 eV.", "The remaining notes are on the crystal's structure and ground state.", "The crystal lies 32 meV per atom above another structure of this formula, one from the Materials Project in space group P2_1/m."]}, "run_times": {"this_property": ["HSE06 single point, 3 runs: from 13 s (28 atoms, 12 k-points) to 29 s (85 atoms, 1 k-point, charged cell) on 16 vCPUs (AMD EPYC), summing to 69 s.", "r²SCAN single point, 9 runs: from 8 s (28 atoms, 12 k-points) to 19 s (85 atoms, 1 k-point, charged cell) on 4 vCPUs, summing to 2.2 min.", "The learned potential PET-MAD, relaxations and nudged elastic bands for an interstitial's hops, then single points of the smaller cell in PET-OMat (85 atoms, at least 8 paths, minima and saddles relaxed again with 169 atoms): 5.0 h on 16 vCPUs (AMD EPYC).", "The learned potential PET-OMat, relaxations and nudged elastic bands for an interstitial's hops, then single points of the smaller cell in PET-MAD (85 atoms, at least 10 paths, minima and saddles relaxed again with 169 atoms): 91 min on 16 vCPUs (Intel Xeon).", "The learned potential PET-OMat, finite-difference Hessian to precondition DFT's steps, 2 runs (85 atoms): 54 to 78 s each on 4 vCPUs (AMD EPYC).", "Together these used 104 vCPU-hours."]}}